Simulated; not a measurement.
{"material": "amorphous B₃₄Al₃₃Si₃₃ oxide", "family": "silicate glasses and oxynitrides", "design": {"base": "Si", "second": "B", "second_percent": 34, "third": "Al", "third_percent": 33, "fourth": null, "fourth_percent": 0, "nitrogen": 0}, "nominal_atomic_percent": {"Al": 12.38, "B": 12.76, "O": 62.48, "Si": 12.38}, "method": "One cell of this glass, which learned potentials quenched from the melt and DFT then relaxed. One cell's values scatter about the glass's. Springs kept the hot anions from pairing. So fast a quench leaves more disorder than a real glass has, and the composition may really crystallise or unmix. VASP then calculated the cells in r²SCAN+rVV10 at one k-point, without spin. A cell counts as relaxed if no force is over 0.15 eV/Å. A learned potential proposes how the ions follow a strain or a field, and directions in which it slides are pinned. That can leave one cell's modulus a fifth too high. The moduli are Voigt's averages, an upper bound. Neighbours are counted within 1.32 times the cation's usual distance to its three nearest anions, and their means are over the cations. The mean bond length averages each kind of bond's median. The formation energy is from the elements' crystals and molecules, whose runs had their own cutoff and k-meshes, with no correction. The electrons' responses are plain r²SCAN's. The spectrum is of independent electrons on a finer mesh, with the empty bands raised by HSE06's shift. Tauc's line is fitted where α is 30,000 to 200,000 per cm, and no gap is given where it ends well below the cells' lowest transitions. The index is at 633 nm, from ε∞ in a finite field, with that spectrum's dispersion.", "check_against_measurements": {"summary": "Against measurements on dense films and bulk glasses of oxides and oxynitrides, this method's mean error, and its root-mean-square error in a change, were: density 1% low and 5% (45 cases); Young's modulus 18% low and 21% (29 cases); index 1% high and 3% (34 cases); dielectric constant κ 3% low and 37% (76 cases); Tauc gap 13% low and 23% (31 cases, and 1 with no value). Over amorphous materials of all sorts, they were 1% high and 2% for 50 bond lengths, and 1% high and 13% for 53 coordination numbers. No formation energy or thermal conductivity was compared.", "properties": {"density": {"bar": "met", "least_change_taken_as_resolved": "12%"}, "Young's modulus": {"bar": "missed, with an error in a change of 21% (23% among films), against a bar of 11% and 64% for predicting no change", "least_change_taken_as_resolved": "26%"}, "refractive index": {"bar": "missed, with an error in a change of 4.1% among films, against a bar of 3.5% and 19% for predicting no change", "least_change_taken_as_resolved": "7%"}, "dielectric constant κ": {"bar": "missed, with an error in a change of 37% (45% among films), against a bar of 15% and 90% for predicting no change", "least_change_taken_as_resolved": "57%"}, "Tauc gap": {"bar": "missed, with an error in a change of 23%, against a bar of 9% and 39% for predicting no change", "least_change_taken_as_resolved": "26%"}, "mean bond length": {"bar": "missed, with an error in a change of 2.7% among films, against a bar of 2% and 22% for predicting no change", "least_change_taken_as_resolved": "4%"}, "mean coordination number": {"bar": "missed, with an error in a change of 13% (15% among films), against a bar of 10% and 69% for predicting no change", "least_change_taken_as_resolved": "17%"}}}, "atoms_in_the_cell": {"Al": 12, "B": 12, "O": 62, "Si": 13}, "density_g_per_cm3": 2.363, "youngs_modulus_gpa": 75.444, "mean_coordination": 3.811, "mean_bond_length_angstrom": 1.61, "formation_energy_ev_per_atom": -2.862, "static_dielectric_constant": 4.805, "refractive_index": 1.524, "tauc_gap_ev": 6.63, "bulk_modulus_gpa": 43.986, "shear_modulus_gpa": 31.069, "electronic_dielectric_constant": 2.294, "hse06_gap_between_levels_at_gamma_ev": 5.603, "failures": [], "structure_from_the_learned_potential": {"cubic_cell_side_angstrom": 10.822, "positions_angstrom": {"Al": [[3.113, 5.706, 9.316], [4.944, 8.553, 9.731], [9.608, 9.122, 8.307], [5.26, 9.562, 2.23], [2.295, 4.35, 5.367], [9.92, 0.821, 9.748], [3.201, 1.654, 5.758], [1.046, 0.38, 7.537], [0.073, 6.697, 10.16], [9.343, 5.306, 1.018], [10.664, 2.53, 1.193], [8.025, 2.925, 2.683]], "B": [[8.881, 7.833, 10.34], [0.215, 8.242, 6.058], [6.697, 7.414, 7.098], [8.918, 1.865, 5.046], [7.141, 9.014, 8.735], [4.796, 6.887, 0.631], [3.241, 0.26, 3.323], [2.235, 6.707, 4.101], [8.948, 3.29, 9.857], [0.695, 2.228, 5.133], [1.665, 1.514, 10.134], [5.882, 5.251, 4.514]], "O": [[1.656, 1.336, 8.834], [8.727, 0.862, 5.979], [1.029, 7.158, 6.368], [9.975, 5.73, 7.783], [3.758, 0.656, 7.052], [7.908, 2.443, 4.351], [9.943, 8.433, 6.801], [1.846, 9.716, 7.2], [0.993, 6.29, 3.579], [1.302, 1.408, 6.094], [9.337, 7.044, 3.069], [3.866, 10.559, 2.251], [6.593, 7.957, 5.89], [1.337, 6.271, 8.953], [4.223, 9.038, 6.2], [1.221, 3.461, 1.588], [10.327, 8.306, 9.896], [6.62, 3.54, 1.83], [0.124, 6.265, 1.121], [0.437, 1.275, 0.041], [2.681, 4.641, 10.553], [5.086, 4.569, 3.68], [10.211, 2.282, 4.815], [9.171, 5.559, 5.297], [5.632, 5.224, 5.848], [8.86, 4.687, 2.632], [8.299, 8.431, 0.633], [5.005, 8.24, 0.879], [5.639, 3.715, 7.974], [7.66, 3.651, 9.585], [5.172, 5.819, 1.343], [6.306, 10.598, 5.805], [9.061, 6.368, 10.452], [3.76, 1.125, 4.213], [3.819, 9.449, 8.854], [0.376, 8.954, 4.906], [1.915, 10.635, 3.58], [9.531, 2.365, 9.099], [6.108, 8.11, 8.204], [2.62, 8.01, 3.879], [7.813, 9.946, 7.82], [10.375, 10.691, 8.358], [1.292, 4.602, 6.767], [9.69, 3.839, 0.107], [7.495, 6.358, 7.368], [6.971, 5.932, 3.98], [8.155, 3.88, 7.036], [1.599, 3.025, 4.51], [6.681, 10.344, 1.594], [3.779, 5.479, 7.756], [3.935, 3.502, 1.711], [3.686, 3.403, 6.113], [6.488, 9.569, 9.91], [8.64, 0.04, 10.551], [2.709, 2.01, 0.003], [4.282, 6.837, 10.12], [8.265, 8.191, 9.082], [2.967, 5.796, 4.726], [5.523, 8.961, 3.811], [9.258, 2.004, 1.948], [7.002, 1.583, 7.778], [0.588, 8.622, 2.36]], "Si": [[7.579, 9.889, 0.392], [5.605, 9.176, 5.37], [3.451, 9.915, 7.345], [7.418, 0.368, 6.792], [1.437, 9.126, 3.696], [8.558, 5.826, 3.829], [0.725, 5.934, 7.373], [7.14, 3.156, 8.093], [0.07, 7.118, 2.554], [4.682, 4.454, 6.924], [8.675, 5.395, 6.845], [2.624, 3.432, 0.789], [5.25, 4.321, 2.085]]}}, "structure_relaxed_by_dft": {"cubic_cell_side_angstrom": 10.836, "positions_angstrom": {"Al": [[3.102, 5.729, 9.337], [4.958, 8.587, 9.725], [9.624, 9.114, 8.313], [5.282, 9.57, 2.215], [2.307, 4.334, 5.402], [9.952, 0.815, 9.762], [3.126, 1.68, 5.68], [1.053, 0.322, 7.576], [0.056, 6.682, 10.152], [9.346, 5.3, 1.019], [10.675, 2.534, 1.213], [8.029, 2.946, 2.698]], "B": [[8.883, 7.834, 10.345], [0.221, 8.236, 6.061], [6.703, 7.428, 7.105], [8.922, 1.921, 5.071], [7.156, 9.034, 8.741], [4.812, 6.907, 0.614], [3.266, 0.248, 3.293], [2.235, 6.697, 4.099], [8.979, 3.285, 9.864], [0.666, 2.188, 5.198], [1.676, 1.518, 10.16], [5.883, 5.286, 4.528]], "O": [[1.677, 1.272, 8.868], [8.746, 0.89, 5.98], [1.023, 7.134, 6.362], [9.979, 5.725, 7.799], [3.686, 0.664, 6.976], [7.907, 2.495, 4.377], [9.961, 8.431, 6.807], [1.851, 9.669, 7.23], [0.995, 6.289, 3.559], [1.206, 1.314, 6.125], [9.355, 7.064, 3.075], [3.87, 10.545, 2.211], [6.61, 7.984, 5.898], [1.33, 6.258, 8.951], [4.244, 9.05, 6.204], [1.221, 3.463, 1.628], [10.344, 8.295, 9.893], [6.633, 3.559, 1.832], [0.112, 6.268, 1.108], [0.439, 1.293, 0.055], [2.658, 4.693, 10.601], [5.098, 4.612, 3.674], [10.215, 2.385, 4.859], [9.182, 5.574, 5.307], [5.62, 5.249, 5.863], [8.859, 4.708, 2.642], [8.316, 8.452, 0.625], [5.03, 8.257, 0.871], [5.65, 3.733, 7.992], [7.686, 3.645, 9.592], [5.187, 5.831, 1.316], [6.325, 10.619, 5.813], [9.049, 6.361, 10.47], [3.79, 1.116, 4.178], [3.867, 9.524, 8.846], [0.394, 8.957, 4.911], [1.937, 10.635, 3.575], [9.575, 2.364, 9.107], [6.112, 8.123, 8.216], [2.626, 8.003, 3.887], [7.835, 9.962, 7.822], [10.39, 10.676, 8.39], [1.261, 4.572, 6.767], [9.707, 3.832, 0.119], [7.499, 6.368, 7.37], [6.982, 5.966, 4.005], [8.156, 3.884, 7.038], [1.695, 2.905, 4.622], [6.702, 10.362, 1.6], [3.761, 5.467, 7.781], [3.937, 3.531, 1.721], [3.701, 3.404, 6.129], [6.509, 9.59, 9.923], [8.662, 0.06, 10.574], [2.713, 2.064, 10.831], [4.265, 6.877, 10.122], [8.273, 8.197, 9.085], [2.95, 5.77, 4.727], [5.529, 8.987, 3.807], [9.275, 2.021, 1.99], [7.013, 1.588, 7.784], [0.605, 8.625, 2.351]], "Si": [[7.599, 9.917, 0.391], [5.623, 9.201, 5.369], [3.455, 9.938, 7.332], [7.442, 0.375, 6.798], [1.446, 9.13, 3.695], [8.567, 5.853, 3.84], [0.716, 5.918, 7.377], [7.147, 3.162, 8.103], [0.069, 7.125, 2.541], [4.683, 4.459, 6.941], [8.678, 5.401, 6.853], [2.618, 3.469, 0.812], [5.262, 4.346, 2.08]]}}, "run_times": ["melt and quench on the learned potential PET-MAD-S 1.6 (with VASP's single points, to correct its pressure), 6 runs (96 to 104 atoms): 5,415 to 9,594 s each on 4 vCPUs (AMD EPYC, Intel Xeon).", "r²SCAN+rVV10 relaxation in VASP, 6 runs (96 to 104 atoms): 299 to 595 s each on 16 vCPUs (AMD EPYC, Intel Xeon).", "r²SCAN response to a field in VASP, 4 runs (99 to 104 atoms): 935 to 1,406 s each on 16 vCPUs (AMD EPYC, Intel Xeon).", "r²SCAN response to a field in VASP (again, by damped steps, as the Born charges had missed their sum rule), 3 runs (99 to 101 atoms): 1,525 to 1,967 s each on 16 vCPUs (AMD EPYC).", "r²SCAN+rVV10 force constants in VASP, 4 runs (99 to 104 atoms): 338 to 864 s each on 16 vCPUs (AMD EPYC, Intel Xeon).", "r²SCAN+rVV10 elastic constants in VASP, 5 runs (96 to 101 atoms): 774 to 1,507 s each on 16 vCPUs (AMD EPYC, Intel Xeon).", "HSE06 levels in VASP, 4 runs (99 to 104 atoms): 114 to 183 s each on 16 vCPUs (AMD EPYC).", "r²SCAN optical spectrum in VASP, 4 runs (99 to 104 atoms): 418 to 500 s each on 16 vCPUs (AMD EPYC, Intel Xeon).", "r²SCAN+rVV10 elastic constants in VASP, with no result: 1,220 s on 16 vCPUs (AMD EPYC)."]}